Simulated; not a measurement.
{"formula": "Zn2SnSb3", "space_group": "Cc", "property": "Mössbauer parameters", "of": {"nucleus": "119Sn"}, "method": {"name": "r²SCAN+rVV10", "program": "dft", "known_error": "In our tests its isomer shifts missed 27 measured ones by 0.12 mm/s on average, and its splittings were typically a quarter off, and too large for tin(II)."}, "notes": ["The parameters are for atoms at rest. Velocities are for the γ ray of 23.87 keV. The splitting has the sign of eQVzz, for the excited level's tabulated quadrupole moment Q of −132 mb (Stone, IAEA, INDC(NDS)-0833, 2021).", "The isomer shift is against CaSnO₃ or SnO₂, from the density at the nucleus by a straight line that is fitted to the measured shifts of 27 sites. How well it ranks similar crystals hasn't been tested.", "Spin–orbit coupling is left out, which can move the gradients at and beside Sn and Sb. In our tests it moved some heavy elements' by next to nothing, and Bi's in Bi₂Se₃ by over half.", "Where the asymmetry is near 1, the signs and Vzz's axis say little."], "structure": {"cell": {"a": 7.597, "b": 13.102, "c": 7.553, "beta": 109.27}, "sites": [["Zn", "4a", 0, 0.0818, 0], ["Zn", "4a", 0.0128, 0.2482, 0.501], ["Sn", "4a", 0.0131, 0.4129, 0.0094], ["Sb", "4a", 0.3669, 0.0931, 0.1136], ["Sb", "4a", 0.3751, 0.2613, 0.6353], ["Sb", "4a", 0.4042, 0.4156, 0.1346]], "relaxed_in": "r²SCAN+rVV10", "starting_structure": "a calculated one from the Alexandria database"}, "values": {"sites": {"Sn": {"isomer_shift_mm_per_s": 2.0, "quadrupole_splitting_mm_per_s": 0.29, "Vzz_1e21_V_per_m2": -3.02, "asymmetry": 0.95, "Vzz_axis": "at 31° to its shortest bond (to Sb)"}}}, "ground_state": {"method": "r²SCAN+rVV10", "program": "dft", "energy_above_hull_meV_per_atom": 44, "magnetic_order": "none"}, "notes_on_the_results": {"notes": ["By Löwdin's projections, Sn's valence shell holds 1.40 s and 2.43 p electrons, of which the p orbital along the axis of Vzz holds 0.83 electrons, and the two across it 0.80 each on average. These counts move charge from anions to cations, so they compare only between sites with like neighbours, and to about 0.03 electron. In our tests an imbalance of under 0.2 electron followed the gradient poorly. In a few test crystals an s electron was worth about +3.6 mm/s of shift, and a p electron −0.4."]}, "run_times": {"this_property": ["r²SCAN+rVV10 single point with electric field gradients, 2 runs (12 atoms): 29 s (294 k-points) and 47 s (576 k-points) on 16 vCPUs (AMD EPYC).", "r²SCAN+rVV10 single point (12 atoms, 294 k-points): 54 s on 16 vCPUs (AMD EPYC).", "Together these used 35 vCPU-minutes."]}}